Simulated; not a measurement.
{"formula": "C6H4O2NBr", "space_group": "P-1", "property": "effective masses", "method": {"name": "r²SCAN+rVV10 without spin–orbit coupling or phonons, as the bare bands' conductivity masses, averaged over each edge's carriers at 300 K", "program": "The DFT code and BoltzTraP2 26.3.1", "known_error": "We have no test on crystals of molecules or on bands as narrow as its electrons', whose masses depend strongly on the functional, and whose real carriers often hop as small polarons."}, "notes": ["A carrier's mass is the harmonic mean over directions.", "The distance to the next band is the least at one k-point, among the states within 0.1 eV of the edge.", "Values are capped at 50 mₑ. A heavier mass is only rough, and the interpolation's noise can make it far too light.", "Coordinates of k are in the reciprocal axes of the conventional cell.", "The remaining notes are on the crystal's structure and ground state.", "In a crystal of molecules, the gap in r²SCAN+rVV10 was typically 35 to 45% narrower than by G₀W₀ in our tests."], "values": {"electron_mass_mₑ": 3.6, "electron_masses_by_direction_mₑ": {"at 12° from [10−1]": 1.8, "at 9° from [1−11]": 4.6, "at 16° from [110]": 13}, "electron_density_of_states_mass_mₑ": 5.4, "effective_density_of_conduction_states_at_300_K_per_cm3": 3.2e+20, "conduction_bottom_at": "near k = (0.33, 0.26, 0.36)", "distance_to_the_next_conduction_band_eV": 0.08, "hole_mass_mₑ": 2.9, "hole_masses_by_direction_mₑ": {"at 4° from [11−1]": 1.2, "at 13° from [1−1−1]": 5.6, "at 21° from [101]": "over 50"}, "hole_density_of_states_mass_mₑ": 6.4, "effective_density_of_valence_states_at_300_K_per_cm3": 4e+20, "valence_top_at": "zone-boundary point k = (0.5, −0.5, 0)", "distance_to_the_next_valence_band_eV": 0.18}, "structure": {"cell": {"a": 6.24, "b": 7.248, "c": 7.65, "alpha": 66.01, "beta": 88.19, "gamma": 89.33}, "sites": [["C", "2i", 0.0543, 0.173, 0.2046], ["C", "2i", 0.0901, 0.6792, 0.1712], ["C", "2i", 0.1149, 0.2423, 0.8739], ["C", "2i", 0.1515, 0.7488, 0.8396], ["C", "2i", 0.1896, 0.1686, 0.0592], ["C", "2i", 0.2244, 0.674, 0.0259], ["H", "2i", 0.1092, 0.1174, 0.3497], ["H", "2i", 0.1425, 0.6229, 0.317], ["H", "2i", 0.349, 0.1056, 0.0898], ["H", "2i", 0.3844, 0.6129, 0.0581], ["O", "2i", 0.1826, 0.2877, 0.561], ["O", "2i", 0.4418, 0.181, 0.7588], ["N", "2i", 0.2555, 0.2365, 0.7211], ["Br", "2i", 0.3398, 0.7488, 0.6409]], "relaxed_in": "r²SCAN+rVV10", "starting_structure": "a measured one from the Crystallography Open Database"}, "ground_state": {"method": "r²SCAN+rVV10", "program": "dft", "energy_above_hull_meV_per_atom": 504, "magnetic_order": "none"}, "notes_on_the_results": {"notes": ["Holes, whose edge lies at the zone-boundary point k = (0.5, −0.5, 0): 1.17 mₑ at 4° from [11−1], 5.60 at 13° from [1−1−1] and 120 at 21° from [101], with a harmonic mean of 2.87. Their density-of-states mass, with all bands and valleys, is 6.38 mₑ. At the edge's own wavevector, the next band lies 0.60 eV lower. Among the states within 0.1 eV of the edge, that vertical distance falls to about 0.18 eV.", "The remaining notes are on the crystal's structure and ground state.", "Another structure of this formula, a measured one (COD 8105170) in space group P2_1/c, made of separate C₆H₄O₂NBr molecules whose atoms are bonded differently, lies 230 meV per atom below the crystal."]}, "run_times": {"this_property": ["r²SCAN+rVV10 single point with band energies, 6 runs (28 atoms, 36 k-points): from 5 s (bands at 1 k-point) to 19 s (bands at 320 k-points) on 16 vCPUs (AMD EPYC), summing to 79 s.", "BoltzTraP2, band interpolation and Boltzmann transport (28 atoms, 5 bands, 608 irreducible k-points): 8 s on 4 vCPUs (AMD EPYC).", "Together these used 22 vCPU-minutes."]}}